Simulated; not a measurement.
{"formula": "ScFeIn5", "space_group": "P4/mmm", "property": "orbital make-up of the electronic states", "method": {"name": "r²SCAN, with Löwdin's projections of the states", "program": "our DFT code", "known_error": "In our tests on 61 crystals, our DFT code and VASP agreed within 0.05 eV on a centre and 1 point on a share nine times in ten, but another choice of orbitals often changes a share by 10 to 60% of itself, and typically moves a centre by 0.1 eV, or by 0.3 for an early metal's d and 0.7 for a metal's p."}, "notes": ["Our DFT code projects the states on free atoms' orbitals, made orthogonal by Löwdin's method, and our own script averages over energy, so counts and shares are approximate.", "A shell's centre is the mean energy of the middle 80% of its filled states, over all its element's atoms, and its marks are the means around their 10% and 90% points. Its count includes its share of the bonds, so a formally empty shell has one too.", "Energies are from the Fermi level, and states are counted down to −12 eV, or −17 for Sc 3d, In 5s and In 5p. A shell may have gaps between its marks, so its centre is a mean and needn't be a level. Weight in a distant band can pull a mark far out, and the centre too.", "Densities of states are of both spins, and are converged to about 5%, except beside narrow peaks and in dips. Those at the Fermi level are averaged over about 0.1 eV, so beside a steep edge they take in its tail.", "The rest of the states lies in shells that aren't named, such as most elements' outer s, or in no orbital, as between the atoms. Most metals' empty p shells aren't projected on, so their neighbours' counts and shares take in part of that weight.", "The d shell of Sc is wide enough to take in part of the neighbours' states, so its weight in the filled states and at the Fermi level can be too high.", "These states are calculated without spin–orbit coupling, which would split In 5p.", "The remaining notes are on the crystal's structure and ground state.", "r²SCAN puts the magnetic metals Cr, Fe and Co too low in energy beside many of their compounds, so one that has been made can seem unstable, most of all where that element is among its competing phases.", "r²SCAN can give a metal moments that are too large, or that the real one lacks, and can choose the wrong order."], "structure": {"cell": {"a": 4.543, "c": 7.379}, "sites": [["Sc", "1a", 0, 0, 0], ["Fe", "1b", 0, 0, 0.5], ["In", "1c", 0.5, 0.5, 0], ["In", "4i", 0, 0.5, 0.298]], "relaxed_in": "r²SCAN", "starting_structure": "a calculated one from the Alexandria database"}, "values": {"filled_shells": {"Sc 3d": {"electrons_per_atom": 2.0, "centre_eV": -1.8, "lower_mark_eV": -5.3, "upper_mark_eV": -0.3}, "Fe 3d": {"electrons_per_atom": 6.8, "centre_eV": -2.51, "lower_mark_eV": -3.9, "upper_mark_eV": -0.6}, "In 5s": {"electrons_per_atom": 1.1, "centre_eV": -5.86, "lower_mark_eV": -9.0, "upper_mark_eV": -2.0}, "In 5p": {"electrons_per_atom": 2.1, "centre_eV": -3.5, "lower_mark_eV": -7.7, "upper_mark_eV": -0.8}}, "states_at_the_fermi_level_per_eV_per_atom": 0.32, "mean_states_per_eV_per_atom_in_ranges_from_the_fermi_level": {"−1.5 to 0 eV": 0.51, "−0.3 to 0 eV": 0.39, "0 to 0.3 eV": 0.32, "0 to 1.5 eV": 0.6}, "shares_at_the_fermi_level_percent": {"In 5p": 36, "Fe 3d": 30, "Sc 3d": 22, "In 5s": 8, "the rest": 3}, "states_at_the_fermi_level_per_eV_per_atom_of_its_element": {"Sc 3d": 0.5, "Fe 3d": 0.68, "In 5s": 0.036, "In 5p": 0.16}}, "ground_state": {"method": "r²SCAN", "program": "our DFT code", "energy_above_hull_meV_per_atom": 43, "magnetic_order": "antiferromagnetic"}, "notes_on_the_results": {"notes": ["Within 1.5 eV of the Fermi level the density of states, per eV and atom and averaged over about 0.1 eV, is highest (0.83) at the upper end of that range. Within 1.5 eV of the Fermi level it is lowest (0.29) at +0.10 eV."]}, "run_times": {"this_property": ["Our DFT code, r²SCAN single point with density of states (14 atoms, 6×6×6 k-mesh, 11×11×11 k-mesh for the density of states, spin-polarised): 45 s on 16 vCPUs (AMD EPYC)."]}}